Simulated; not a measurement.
{"formula": "TiRhPdIn", "space_group": "F-43m", "property": "relaxed structure and formation energy", "method": {"name": "r²SCAN", "program": "dft", "known_error": "On alloys and other crystals with few anions or none in our tests, it missed measured formation enthalpies by 0.05 eV per atom and volumes by 1.5% on average. Its competing phases and elements may have used any of our builds. Put on one zero, their energies agreed within 0.13 meV per atom in nine of ten, but about one magnetic run in fifty ended in another state."}, "notes": ["A learned potential took the relaxation's first steps, and DFT finished it. No distortion of lower symmetry was looked for, except any that an order of spins or orbitals brings, so the crystal may be unstable against one.", "The hull is built from a list of measured and predicted phases of these elements, in the same method. Most of those were relaxed by a learned potential and then loosely by DFT, which in a few left the potential's cell as it was.", "In our tests the cohesive energies of 22 transition metals missed by 0.4 eV per atom on average, and a compound carries its elements' errors in proportion.", "The states at the Fermi level are averaged over about 0.1 eV.", "Our list of phases has no other structure of this formula, so none was compared."], "caution": "Some of these results are doubtful; see the notes after them.", "structure": {"cell": {"a": 6.347}, "sites": [["Ti", "4a", 0, 0, 0], ["Rh", "4c", 0.25, 0.25, 0.25], ["Pd", "4d", 0.75, 0.75, 0.75], ["In", "4b", 0.5, 0.5, 0.5]], "relaxed_in": "r²SCAN", "before_relaxation": {"source": "a calculated one from the Alexandria database", "space_group": "F-43m", "cell": {"a": 6.396}, "sites": [["Ti", "4a", 0, 0, 0], ["Rh", "4c", 0.25, 0.25, 0.25], ["Pd", "4d", 0.75, 0.75, 0.75], ["In", "4b", 0.5, 0.5, 0.5]]}}, "values": {"formation_energy_eV_per_atom": -0.651, "energy_above_hull_meV_per_atom": 49, "cohesive_energy_eV_per_atom": 4.81, "band_gap_eV": 0.0, "states_at_fermi_level_per_eV_per_atom": 0.82, "unenhanced_sommerfeld_coefficient_mJ_per_K2_per_mol_of_atoms": 1.93, "density_g_per_cm3": 9.66, "volume_Å3_per_atom": 15.98, "magnetic_order": "none", "dimensions_of_bonding": 3, "is_polar": false, "nearest_neighbours_Å": {"Rh–In": 2.75, "Ti–Pd": 2.75, "Ti–Rh": 2.75}, "neighbours": {"Ti": "4 Pd at 2.75 Å, 4 Rh at 2.75 Å and 6 In at 3.17 Å", "Rh": "4 Ti at 2.75 Å, 4 In at 2.75 Å and 6 Pd at 3.17 Å", "Pd": "4 Ti at 2.75 Å, 4 In at 2.75 Å and 6 Rh at 3.17 Å", "In": "4 Rh at 2.75 Å, 4 Pd at 2.75 Å and 6 Ti at 3.17 Å"}, "lowest_mixture_of_other_formulas": [{"formula": "Ti9Rh11", "space_group": "I4/m", "share_of_atoms": 0.455, "formation_energy_eV_per_atom": -0.842, "structure_is_from": "our own calculations"}, {"formula": "Pd2In3", "space_group": "P-3m1", "share_of_atoms": 0.292, "formation_energy_eV_per_atom": -0.556, "structure_is_from": "the Materials Project"}, {"formula": "Pd2TiIn", "space_group": "Fm-3m", "share_of_atoms": 0.182, "formation_energy_eV_per_atom": -0.619, "structure_is_from": "the Materials Project"}, {"formula": "Pd13In9", "space_group": "P-3m1", "share_of_atoms": 0.071, "formation_energy_eV_per_atom": -0.588, "structure_is_by_analogy": true}], "energy_above_that_mixture_meV_per_atom": 49}, "notes_on_the_results": {"notes": ["In a separate calculation of its elastic constants at 0 K, a strain lowered the structure's energy, so it came out mechanically unstable. These values are for it undistorted.", "The formation energy is relative to ω-Ti (lower in r²SCAN than its usual form), fcc Rh, fcc Pd (ferromagnetic in r²SCAN, unlike the real metal; the moments lower that metal by about 10 meV per Pd atom) and tetragonal In.", "No lower state came from starting with parallel or opposed spins."]}, "run_times": {"relaxation_and_ground_state": ["The learned potential PET-MAD, first guess at the structure, which DFT may not use (4 atoms): 12 s on 4 vCPUs (Intel Xeon).", "r²SCAN single point, 12 runs: from 6 s (4 atoms, 8×8×8 k-mesh, spin-polarised, light settings) to 26 s (8 atoms, 256 k-points, spin-polarised, light settings) on 4 vCPUs, summing to 2.4 min.", "r²SCAN relaxation, 2 runs (4 atoms): 9 s (9×9×9 k-mesh, 4 steps) and 16 s (15×15×15 k-mesh, 2 steps) on 4 vCPUs (AMD EPYC).", "r²SCAN single point with band energies (4 atoms, 9×9×9 k-mesh, bands at 132 k-points): 12 s on 4 vCPUs (AMD EPYC).", "Together these used 13 vCPU-minutes."]}}